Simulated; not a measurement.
{"formula": "Ca3Ag", "space_group": "Pnma", "property": "electric field gradients and quadrupole couplings", "method": {"name": "r²SCAN", "program": "dft", "known_error": "In our tests on 74 crystals, 83 quadrupole couplings of various elements lay typically 10% from the measured ones, and within 25% four times in five, though small ones can be far off."}, "notes": ["The gradients are for atoms at rest. Vzz is the tensor's principal value of largest size. A coupling is the size of eQVzz/h, for the isotope's tabulated quadrupole moment Q (Stone, IAEA, INDC(NDS)-0833, 2021). A site's number counts its element's sites in the structure's order."], "caution": "Some of these results are doubtful; see the notes after them.", "values": {"sites": {"Ca1": {"Vzz_1e21_V_per_m2": -1.72, "asymmetry": 0.43, "Vzz_axis": "at 22° to its shortest bond (to Ag)", "isotope": "43Ca", "quadrupole_coupling_size_MHz": 1.7, "highest_NQR_line_MHz": 0.357}, "Ca2": {"Vzz_1e21_V_per_m2": 1.26, "asymmetry": 0.67, "Vzz_axis": "at 84° to its shortest bond (to Ag)", "isotope": "43Ca", "quadrupole_coupling_size_MHz": 1.24, "highest_NQR_line_MHz": 0.253}, "Ag": {"Vzz_1e21_V_per_m2": 4.23, "asymmetry": 0.57}}}, "structure": {"cell": {"a": 7.923, "b": 10.096, "c": 6.877}, "sites": [["Ca", "4c", 0.0339, 0.25, 0.1384], ["Ca", "8d", 0.1771, 0.0623, 0.6611], ["Ag", "4c", 0.3806, 0.25, 0.9477]], "relaxed_in": "r²SCAN", "starting_structure": "a calculated one from the Alexandria database"}, "ground_state": {"method": "r²SCAN", "program": "dft", "energy_above_hull_meV_per_atom": 0, "magnetic_order": "none"}, "notes_on_the_results": {"notes": ["At Ag, a coarser mesh of k-points may change the gradient by up to a quarter, or by 0.04 × 10²¹ V/m² where it is small."]}, "run_times": {"this_property": ["r²SCAN single point with electric field gradients, 2 runs (16 atoms): 14 s (160 k-points) and 18 s (336 k-points) on 16 vCPUs (AMD EPYC)."]}}